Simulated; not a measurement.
{"material": "monolayer phosphorene on IrO₂(110)", "family": "contacts to monolayer semiconductors", "design": {"channel": "phosphorene", "contact": "IrO2", "face": null}, "system": "monolayer phosphorene on IrO₂(110)", "channel": "phosphorene", "contact": "IrO₂", "contact_structure": "rutile", "contact_face": "(110)", "method": "One unstrained sheet on a slab of the contact, relaxed in r²SCAN+rVV10 by our DFT code, with 0.1 eV of Gaussian smearing, from a structure that the learned potential PET-MAD had chosen and relaxed. The free sheet's HSE06 band edges, with spin–orbit shifts from r²SCAN in VASP, are placed by the electrostatic potential at the sheet's innermost atoms. The values are the cells' weighted mean.", "check_against_measurements": {"summary": "Against published spectra of 18 monolayers on clean conductors (such as those of Bruix et al.), hole barriers were 0.20 eV off (root mean square, and 0.64 at worst), and the change from one channel to another 0.13 eV off, while three monolayer transistors' electron barriers (Xing et al. and Liu et al.) were 0.16 to 0.63 eV under the calculated ones. The change from one contact to another is much less sure: in those spectra it was 0.23 eV off, no better than predicting no change (0.20), and in devices, mostly of thicker flakes that were calculated as one sheet, it was 0.34 eV off against 0.42, a gain that rests on one laboratory's series, with only 5 of 14 large calculated changes measured at half their size or more. One more measured contact gave no result, as its relaxation didn't settle. A later comparison, with one spectrum each of MoSSe, WSSe, PtTe₂, phosphorene, arsenene and PbI₂ (such as that of Sakano et al.), was worse: their hole barriers were 0.38 eV off (0.73 for phosphorene), and a change of channel 0.41 eV, against 0.73 for predicting none. Beyond those, only the dichalcogenides of Mo and W, PtSe₂, InSe and GaSe were compared. The other properties, the metallic compounds and most of the other contacts weren't.", "properties": {"electron barrier": {"bar": "missed, with an error of 0.23 eV in a change of contact in spectra, against 0.20 for predicting no change, though it met the bar in devices and, over all the spectra, for a change of channel", "least_change_taken_as_resolved": "0.45 eV"}, "hole barrier": {"bar": "missed, with an error of 0.23 eV in a change of contact in spectra, against 0.20 for predicting no change, though it met the bar in devices and, over all the spectra, for a change of channel", "least_change_taken_as_resolved": "0.45 eV"}}, "failed": {"a barrier's change between two contacts, against spectra": "an error in a change of 0.23 eV, against a bar of 0.40 and 0.20 for predicting no change, though it beat that against devices"}}, "limits": "This is an ideal, clean and static contact to an undoped sheet, unlike a metal that is evaporated straight onto one. The free sheet's edges are moved rigidly, which leaves out the contact's screening of the gap and the mixing of their states. Barriers read from transistors can be far lower. Only pure Fe, Co and Ni have spin, and no charge density wave is looked for, though a contact's free top layer can relax into one. The sheet can shift one thin slab's work function by up to about 0.3 eV.", "caution": "Some of these results are doubtful; see the notes after them.", "definitions": "The electron barrier is the sheet's conduction edge less the Fermi level, and the hole barrier the Fermi level less its valence edge. The spacing is between the two facing planes of atoms. The work of separation parts the two without letting either relax.", "free_sheet": {"structure": "black phosphorus", "lattice_A": [3.287, 4.587], "ionisation_energy_eV": 5.432, "electron_affinity_eV": 3.915}, "values": {"electron_barrier_eV": 0.306, "hole_barrier_eV": 1.211, "work_function_of_slab_underside_eV": 6.0, "vacuum_level_change_on_adding_sheet_eV": -1.622, "rigid_work_of_separation_J_per_m2": 2.292, "spacing_between_outer_planes_A": 1.369}, "cells": [{"contact_thickness": "9 planes", "contact_strains": [0.0394, -0.0323], "area_A2": 60.3, "weight": 0.5, "values": {"electron_barrier_eV": 0.443, "hole_barrier_eV": 1.075, "work_function_of_slab_underside_eV": 6.004, "vacuum_level_change_on_adding_sheet_eV": -1.435, "rigid_work_of_separation_J_per_m2": 1.756, "spacing_between_outer_planes_A": 1.47}, "largest_force_eV_per_A": 0.044, "structure_from_learned_potential": {"cell_A": [[6.573, 0.0, 0.0], [0.0, 9.173, 0.0], [0.0, 0.0, 27.024]], "symbols": ["P", "P", "P", "P", "P", "P", "P", "P", "P", "P", "P", "P", "P", "P", "P", "P", "O", "O", "O", "O", "O", "O", "O", "O", "O", "Ir", "Ir", "Ir", "Ir", "Ir", "Ir", "O", "O", "O", "O", "O", "O", "O", "O", "O", "O", "O", "O", "Ir", "Ir", "Ir", "Ir", "Ir", "Ir", "O", "O", "O", "O", "O", "O", "O", "O", "O", "O", "O", "O", "Ir", "Ir", "Ir", "Ir", "Ir", "Ir", "O", "O", "O"], "positions_A": [[0.005, 0.414, 19.481], [1.687, 1.803, 19.758], [1.656, 2.922, 17.846], [0.004, 4.363, 17.966], [0.004, 5.327, 19.971], [1.676, 6.793, 19.775], [1.732, 7.197, 17.537], [0.005, 8.557, 17.493], [3.292, 0.397, 19.302], [4.896, 1.803, 19.76], [4.925, 2.92, 17.848], [3.291, 4.368, 17.997], [3.29, 5.309, 20.024], [4.906, 6.793, 19.776], [4.853, 7.196, 17.54], [3.293, 8.787, 17.125], [0.004, -0.004, 16.047], [0.005, 3.096, 15.786], [0.003, 6.099, 15.756], [4.575, 7.615, 14.649], [4.573, 1.53, 14.699], [4.57, 4.571, 14.649], [1.999, 7.616, 14.647], [2.002, 1.529, 14.697], [2.005, 4.571, 14.648], [3.287, -0.022, 14.772], [3.288, 3.035, 14.565], [3.287, 6.091, 14.556], [0.002, 7.616, 14.554], [0.002, 1.558, 14.593], [0.002, 4.59, 14.568], [0.0, 0.0, 13.319], [0.0, 3.058, 13.319], [0.0, 6.115, 13.319], [3.287, 0.0, 12.654], [3.287, 3.058, 12.654], [3.287, 6.115, 12.654], [1.257, 7.644, 11.376], [1.257, 1.529, 11.376], [1.257, 4.586, 11.376], [5.316, 7.644, 11.376], [5.316, 1.529, 11.376], [5.316, 4.586, 11.376], [0.0, 0.0, 11.38], [0.0, 3.058, 11.38], [0.0, 6.115, 11.38], [3.287, 7.644, 11.38], [3.287, 1.529, 11.38], [3.287, 4.586, 11.38], [3.287, 0.0, 10.114], [3.287, 3.058, 10.114], [3.287, 6.115, 10.114], [0.0, 0.0, 9.45], [0.0, 3.058, 9.45], [0.0, 6.115, 9.45], [4.544, 7.644, 8.065], [4.544, 1.529, 8.065], [4.544, 4.586, 8.065], [2.03, 7.644, 8.065], [2.03, 1.529, 8.065], [2.03, 4.586, 8.065], [3.287, 0.0, 8.18], [3.287, 3.058, 8.18], [3.287, 6.115, 8.18], [0.0, 7.644, 8.18], [0.0, 1.529, 8.18], [0.0, 4.586, 8.18], [0.0, 0.0, 7.0], [0.0, 3.058, 7.0], [0.0, 6.115, 7.0]]}, "structure_after_dft": {"cell_A": [[6.573, 0.0, 0.0], [0.0, 9.173, 0.0], [0.0, 0.0, 27.024]], "symbols": ["P", "P", "P", "P", "P", "P", "P", "P", "P", "P", "P", "P", "P", "P", "P", "P", "O", "O", "O", "O", "O", "O", "O", "O", "O", "Ir", "Ir", "Ir", "Ir", "Ir", "Ir", "O", "O", "O", "O", "O", "O", "O", "O", "O", "O", "O", "O", "Ir", "Ir", "Ir", "Ir", "Ir", "Ir", "O", "O", "O", "O", "O", "O", "O", "O", "O", "O", "O", "O", "Ir", "Ir", "Ir", "Ir", "Ir", "Ir", "O", "O", "O"], "positions_A": [[0.001, -0.129, 19.555], [1.671, 1.311, 19.82], [1.58, 2.003, 17.738], [0.001, 3.536, 17.493], [0.001, 4.697, 19.631], [1.693, 6.062, 19.317], [1.762, 6.888, 17.163], [-0.001, 8.277, 17.396], [3.288, -0.144, 19.448], [4.905, 1.31, 19.827], [4.998, 2.0, 17.744], [3.29, 3.258, 17.181], [3.288, 4.56, 19.133], [4.883, 6.062, 19.314], [4.811, 6.885, 17.16], [3.288, 8.601, 17.177], [-0.0, -0.079, 16.048], [-0.002, 3.09, 15.846], [-0.002, 6.112, 15.84], [4.592, 7.653, 14.614], [4.58, 1.54, 14.776], [4.591, 4.619, 14.686], [1.981, 7.653, 14.615], [1.991, 1.539, 14.776], [1.981, 4.62, 14.686], [3.286, 0.002, 14.8], [3.285, 3.102, 14.83], [3.286, 6.13, 14.684], [-0.0, 7.628, 14.57], [-0.001, 1.53, 14.617], [-0.001, 4.609, 14.592], [0.0, 0.0, 13.375], [0.0, 3.058, 13.375], [0.0, 6.115, 13.375], [3.287, 0.0, 12.732], [3.287, 3.058, 12.732], [3.287, 6.115, 12.732], [1.257, 7.644, 11.452], [1.257, 1.529, 11.452], [1.257, 4.586, 11.452], [5.316, 7.644, 11.452], [5.316, 1.529, 11.452], [5.316, 4.586, 11.452], [0.0, 0.0, 11.456], [0.0, 3.058, 11.456], [0.0, 6.115, 11.456], [3.287, 7.644, 11.456], [3.287, 1.529, 11.456], [3.287, 4.586, 11.456], [3.287, 0.0, 10.199], [3.287, 3.058, 10.199], [3.287, 6.115, 10.199], [0.0, 0.0, 9.528], [0.0, 3.058, 9.528], [0.0, 6.115, 9.528], [4.544, 7.644, 8.195], [4.544, 1.529, 8.195], [4.544, 4.586, 8.195], [2.03, 7.644, 8.195], [2.03, 1.529, 8.195], [2.03, 4.586, 8.195], [3.287, 0.0, 8.281], [3.287, 3.058, 8.281], [3.287, 6.115, 8.281], [0.0, 7.644, 8.281], [0.0, 1.529, 8.281], [0.0, 4.586, 8.281], [0.0, 0.0, 7.09], [0.0, 3.058, 7.09], [0.0, 6.115, 7.09]]}}, {"contact_thickness": "12 planes", "contact_strains": [0.0394, -0.0323], "area_A2": 60.3, "weight": 0.5, "values": {"electron_barrier_eV": 0.17, "hole_barrier_eV": 1.347, "work_function_of_slab_underside_eV": 5.996, "vacuum_level_change_on_adding_sheet_eV": -1.808, "rigid_work_of_separation_J_per_m2": 2.828, "spacing_between_outer_planes_A": 1.268}, "largest_force_eV_per_A": 0.027, "structure_from_learned_potential": {"cell_A": [[6.573, 0.0, 0.0], [0.0, 9.173, 0.0], [0.0, 0.0, 30.066]], "symbols": ["P", "P", "P", "P", "P", "P", "P", "P", "P", "P", "P", "P", "P", "P", "P", "P", "O", "O", "O", "O", "O", "O", "O", "O", "O", "Ir", "Ir", "Ir", "Ir", "Ir", "Ir", "O", "O", "O", "O", "O", "O", "O", "O", "O", "O", "O", "O", "Ir", "Ir", "Ir", "Ir", "Ir", "Ir", "O", "O", "O", "O", "O", "O", "O", "O", "O", "O", "O", "O", "Ir", "Ir", "Ir", "Ir", "Ir", "Ir", "O", "O", "O", "O", "O", "O", "Ir", "Ir", "Ir", "Ir", "Ir", "Ir", "O", "O", "O", "O", "O", "O", "O", "O", "O"], "positions_A": [[6.39, 9.022, 22.745], [8.154, 10.344, 23.066], [8.206, 10.945, 20.955], [6.487, 12.206, 20.72], [6.602, 13.759, 22.253], [8.356, 15.019, 21.897], [8.669, 15.575, 19.736], [6.651, 17.496, 20.671], [9.673, 8.802, 22.568], [11.207, 10.382, 22.973], [11.373, 10.842, 20.843], [9.834, 12.284, 20.235], [9.919, 13.559, 22.148], [11.449, 15.139, 22.384], [11.474, 16.186, 20.431], [9.724, 17.599, 20.189], [0.004, -0.074, 19.22], [0.018, 3.146, 19.15], [0.561, 6.149, 19.192], [4.565, 7.602, 17.836], [4.584, 1.513, 17.959], [4.58, 4.624, 17.939], [1.995, 7.664, 17.613], [2.01, 1.513, 17.872], [2.001, 4.538, 17.652], [3.288, -0.031, 17.9], [3.296, 3.058, 17.912], [3.237, 6.089, 17.805], [0.022, 7.633, 17.753], [0.006, 1.514, 17.807], [0.039, 4.627, 17.768], [0.0, 0.0, 16.545], [0.0, 3.058, 16.545], [0.0, 6.115, 16.545], [3.287, 0.0, 15.847], [3.287, 3.058, 15.847], [3.287, 6.115, 15.847], [1.257, 7.644, 14.59], [1.257, 1.529, 14.59], [1.257, 4.586, 14.59], [5.316, 7.644, 14.59], [5.316, 1.529, 14.59], [5.316, 4.586, 14.59], [0.0, 0.0, 14.592], [0.0, 3.058, 14.592], [0.0, 6.115, 14.592], [3.287, 7.644, 14.592], [3.287, 1.529, 14.592], [3.287, 4.586, 14.592], [3.287, 0.0, 13.327], [3.287, 3.058, 13.327], [3.287, 6.115, 13.327], [0.0, 0.0, 12.643], [0.0, 3.058, 12.643], [0.0, 6.115, 12.643], [4.544, 7.644, 11.371], [4.544, 1.529, 11.371], [4.544, 4.586, 11.371], [2.03, 7.644, 11.371], [2.03, 1.529, 11.371], [2.03, 4.586, 11.371], [3.287, 0.0, 11.377], [3.287, 3.058, 11.377], [3.287, 6.115, 11.377], [0.0, 7.644, 11.377], [0.0, 1.529, 11.377], [0.0, 4.586, 11.377], [0.0, 0.0, 10.119], [0.0, 3.058, 10.119], [0.0, 6.115, 10.119], [3.287, 0.0, 9.449], [3.287, 3.058, 9.449], [3.287, 6.115, 9.449], [0.0, 0.0, 8.181], [0.0, 3.058, 8.181], [0.0, 6.115, 8.181], [3.287, 7.644, 8.181], [3.287, 1.529, 8.181], [3.287, 4.586, 8.181], [1.257, 7.644, 8.066], [1.257, 1.529, 8.066], [1.257, 4.586, 8.066], [5.316, 7.644, 8.066], [5.316, 1.529, 8.066], [5.316, 4.586, 8.066], [3.287, 0.0, 7.0], [3.287, 3.058, 7.0], [3.287, 6.115, 7.0]]}, "structure_after_dft": {"cell_A": [[6.573, 0.0, 0.0], [0.0, 9.173, 0.0], [0.0, 0.0, 30.066]], "symbols": ["P", "P", "P", "P", "P", "P", "P", "P", "P", "P", "P", "P", "P", "P", "P", "P", "O", "O", "O", "O", "O", "O", "O", "O", "O", "Ir", "Ir", "Ir", "Ir", "Ir", "Ir", "O", "O", "O", "O", "O", "O", "O", "O", "O", "O", "O", "O", "Ir", "Ir", "Ir", "Ir", "Ir", "Ir", "O", "O", "O", "O", "O", "O", "O", "O", "O", "O", "O", "O", "Ir", "Ir", "Ir", "Ir", "Ir", "Ir", "O", "O", "O", "O", "O", "O", "Ir", "Ir", "Ir", "Ir", "Ir", "Ir", "O", "O", "O", "O", "O", "O", "O", "O", "O"], "positions_A": [[6.376, 9.077, 22.701], [8.153, 10.373, 23.011], [8.2, 10.906, 20.881], [6.476, 12.18, 20.665], [6.576, 13.738, 22.175], [8.306, 15.048, 21.862], [8.682, 15.562, 19.693], [6.661, 17.542, 20.629], [9.674, 8.81, 22.602], [11.205, 10.414, 22.925], [11.35, 10.808, 20.761], [9.821, 12.279, 20.185], [9.892, 13.57, 22.118], [11.436, 15.146, 22.261], [11.48, 16.219, 20.298], [9.733, 17.615, 20.137], [0.006, -0.076, 19.155], [0.04, 3.151, 19.099], [0.574, 6.133, 19.162], [4.581, 7.619, 17.702], [4.594, 1.511, 17.981], [4.599, 4.617, 17.875], [1.999, 7.67, 17.558], [2.005, 1.516, 17.879], [2.012, 4.554, 17.587], [3.293, -0.023, 17.891], [3.294, 3.072, 17.921], [3.267, 6.092, 17.799], [0.033, 7.626, 17.721], [0.01, 1.523, 17.778], [0.054, 4.623, 17.726], [0.0, 0.0, 16.52], [0.0, 3.058, 16.52], [0.0, 6.115, 16.52], [3.287, 0.0, 15.831], [3.287, 3.058, 15.831], [3.287, 6.115, 15.831], [1.257, 7.644, 14.586], [1.257, 1.529, 14.586], [1.257, 4.586, 14.586], [5.316, 7.644, 14.586], [5.316, 1.529, 14.586], [5.316, 4.586, 14.586], [0.0, 0.0, 14.587], [0.0, 3.058, 14.587], [0.0, 6.115, 14.587], [3.287, 7.644, 14.587], [3.287, 1.529, 14.587], [3.287, 4.586, 14.587], [3.287, 0.0, 13.339], [3.287, 3.058, 13.339], [3.287, 6.115, 13.339], [0.0, 0.0, 12.651], [0.0, 3.058, 12.651], [0.0, 6.115, 12.651], [4.544, 7.644, 11.39], [4.544, 1.529, 11.39], [4.544, 4.586, 11.39], [2.03, 7.644, 11.39], [2.03, 1.529, 11.39], [2.03, 4.586, 11.39], [3.287, 0.0, 11.397], [3.287, 3.058, 11.397], [3.287, 6.115, 11.397], [0.0, 7.644, 11.397], [0.0, 1.529, 11.397], [0.0, 4.586, 11.397], [0.0, 0.0, 10.147], [0.0, 3.058, 10.147], [0.0, 6.115, 10.147], [3.287, 0.0, 9.471], [3.287, 3.058, 9.471], [3.287, 6.115, 9.471], [0.0, 0.0, 8.225], [0.0, 3.058, 8.225], [0.0, 6.115, 8.225], [3.287, 7.644, 8.225], [3.287, 1.529, 8.225], [3.287, 4.586, 8.225], [1.257, 7.644, 8.14], [1.257, 1.529, 8.14], [1.257, 4.586, 8.14], [5.316, 7.644, 8.14], [5.316, 1.529, 8.14], [5.316, 4.586, 8.14], [3.287, 0.0, 7.034], [3.287, 3.058, 7.034], [3.287, 6.115, 7.034]]}}], "notes_on_the_results": {"notes": ["in the first cell, the atoms of the sheet's lowest plane lie from 1.25 to 1.83 Å over the contact's top plane, and the barriers are means over places that differ by up to 0.23 eV", "in the second cell, the atoms of the sheet's lowest plane lie from 0.55 to 1.74 Å over the contact's top plane, and the barriers are means over places that differ by up to 0.45 eV", "in the slab's own method the sheet's conduction edge lies at +0.04 eV from the Fermi level, so with 0.1 eV of smearing electrons enter that band and hold the Fermi level there; the electron barrier uses HSE06's edge with its spin–orbit shift, which lies at +0.26 eV from that one", "a bond in the sheet has changed by over 10%, so the barriers only say where the free sheet's edges would lie"]}, "run_times": ["starting structure from the learned potential PET-MAD, 2 runs (70 to 88 atoms): 107 to 130 s each on 16 vCPUs (AMD EPYC).", "r²SCAN+rVV10 relaxation in our DFT code, 2 runs (70 to 88 atoms): 291 to 1,240 s each on 16 vCPUs (AMD EPYC).", "r²SCAN+rVV10 single point in our DFT code, 2 runs (70 to 88 atoms): 52 to 84 s each on 60 vCPUs (AMD EPYC, Intel Xeon).", "r²SCAN+rVV10 single points on the whole and its two parts in our DFT code, 2 runs (70 to 88 atoms): 126 to 170 s each on 16 vCPUs (AMD EPYC)."]}